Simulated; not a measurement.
{"step": "CH3N(C)CH2C(CH)O* → CH3N(C)CH2CO* + CH*", "face": "Ni(111)", "about": "Part of a network of reactions for the thermal atomic layer deposition of Ni on itself. The slab was cut from the crystal at rev-vdW-DF2's lattice (a = 3.497 Å), and is 6.1 Å thick, with its lowest 50% of atoms held. It's a magnet in rev-vdW-DF2, with up to 0.7 μB on an atom, and the learned potentials that proposed its structures take no spin. In rev-vdW-DF2's tests of this slab with Cl, CO and an adatom, a finer k-mesh than the energies' moved an energy of adsorption by up to 0.01 eV (0.8%), a wider cell (where the site was the same) by 0.007 eV (0.4%), and more held layers by 0.01 eV (0.6%), where the percentages are of those energies' mean size. r²SCAN+rVV10 makes the clean slab a stronger magnet than rev-vdW-DF2 does (0.81 μB an atom against 0.65), and can stand apart on it: counted from CH₄ and H₂, it puts a C atom 0.48 eV higher, against at most 0.13 on the pure metals without spin.", "method": "Plane-wave PAW DFT in our DFT code. rev-vdW-DF2 made the structures and vibrations, from starts that learned potentials proposed, and r²SCAN+rVV10, optB88-vdW and RPBE are single points on those structures. optB88-vdW is close kin to rev-vdW-DF2, so their agreement shows little, and RPBE has no dispersion, so it binds large fragments too weakly. A star marks what is adsorbed. Each fragment is alone in its cell on a clean face, where a film that grows is crowded and rough. Energies are electronic, with no zero-point energy unless they say so. The slab is Ni64, with its lowest 32 atoms held, in a cell of 0.85 nm² by 22.5 Å, with a dipole correction. Its k-mesh is 2×2 shifted for structures and 3×3 shifted for energies, which are extrapolated from a Gaussian smearing of 0.2 eV. Each energy had a search for lower electronic states. rev-vdW-DF2's also tested for a magnet, and the other methods have spin only where it found one. Wavenumbers are with the slab held still, so by the reduced mass the stretch of a bond to one of its atoms is too low, by up to about half where that atom is much the lighter. Reactants and products are each at their lowest found, and apart, from runs that aren't among those timed here. Atoms count as bonded within 1.22 times the sum of their covalent radii plus 0.1 Å, and hollows of different stacking aren't told apart.", "search": "The learned potential PET-MAD began 18 scans and 40 guesses with the bonds half made, and refined the lowest, which it also tried at 24 other places. Another learned potential climbed from 32 copies of the lowest tops. DFT tried 4 of the lowest paths, and a lower one may exist. Moves between sites and conformers are taken to be faster than the step. One calculator jumped between all these structures, which is the likely cause of any warning on its trajectory's energy.", "known_errors": ["Against 15 barriers of small molecules on Ru, Rh, Ir and NiAl, derived from measurements (three are those of functionals that match molecular beams, one of them RPBE), the mean absolute error was 0.41 eV (46% of the mean size) in rev-vdW-DF2, 0.50 (55%) in r²SCAN+rVV10, 0.35 (39%) in optB88-vdW and 0.16 (18%) in RPBE. On average rev-vdW-DF2 put the 7 from the gas 0.56 eV (77%) too low, the 5 splittings on the surface 0.29 eV (31%) too low and the 3 recombinations 0.28 eV (22%) too high. In rev-vdW-DF2, 29 differences between them of over 0.2 eV (0.87 on average) were 58% off, and 86% had the right sign. So rev-vdW-DF2 missed our pass mark (0.2 eV and 25%, with differences under 50% off and 85% right in sign). RPBE met it. Trends between faces are barely tested. No measured case had a halogen, a precursor or a large ligand, or was on Mo or a silicide.", "A random 162 steps were searched again on PET-MAD alone, about three times as hard and from another seed. In rev-vdW-DF2 its top was over 0.1 eV lower (about 14% of a typical barrier) in 24, and that much higher in 11. Only 10 of the lower ones were converged saddles that lead to the products, and those were at most 0.5 eV lower.", "As a test of the program alone, VASP made r²SCAN+rVV10 single points on the same structures for 1099 steps of smaller fragments without spin. Its barriers differed from our DFT code's by a mean 0.004 eV (0.6% of their mean size), and by at most 0.03."], "outcome": "The top is a saddle that was converged on DFT's forces, with a negative curvature along its mode. DFT relaxations from its two sides gave the structures before and after it. Those could stop at 0.05 eV/Å, so either may be a shelf and no true minimum.", "top_above_the_reactants_eV": {"rev-vdW-DF2": 0.69, "r²SCAN+rVV10": 0.8, "optB88-vdW": 0.7, "RPBE": 0.66, "range": "0.14 eV, 20% of their mean size (0.11 eV without RPBE)"}, "reaction_energy_eV": {"rev-vdW-DF2": -0.01, "r²SCAN+rVV10": 0.21, "optB88-vdW": 0.0, "RPBE": -0.09, "range": "0.30 eV, of values near zero (0.22 eV without RPBE)", "signs": "differ, but only by RPBE's"}, "rates": {"about": "By transition-state theory, at kT/h over the highest in free energy of the top and the two sides, with no tunnelling, diffusion or count of equivalent paths. Where two fragments meet, a constant is per site, and is to be multiplied by both coverages. The adsorbate's atoms vibrate harmonically on a rigid slab, with imaginary modes and those under 50 cm⁻¹ raised to that, which understates the entropy of what is loosely bound.", "°C": [200, 300, 400], "forward": {"rev-vdW-DF2_zero_point_change_to_the_top_eV": -0.07, "rev-vdW-DF2_prefactor_over_the_top_at_300_°C_per_s": "1.6e+13", "log10_rate_constant_per_s": {"rev-vdW-DF2": [6.5, 7.7, 8.6], "r²SCAN+rVV10": [5.3, 6.8, 7.8], "optB88-vdW": [6.3, 7.6, 8.5], "RPBE": [6.8, 8.0, 8.8], "range": [1.5, 1.2, 1.0], "range_without_RPBE": [1.2, 0.9, 0.8]}}, "backward": {"rev-vdW-DF2_zero_point_change_to_the_top_eV": -0.01, "rev-vdW-DF2_prefactor_over_the_top_at_300_°C_per_s": "5.4e+12", "log10_rate_constant_per_s": {"rev-vdW-DF2": [5.4, 6.7, 7.6], "r²SCAN+rVV10": [6.5, 7.6, 8.4], "optB88-vdW": [5.3, 6.7, 7.6], "RPBE": [4.9, 6.3, 7.2], "range": [1.6, 1.3, 1.2], "range_without_RPBE": [1.2, 0.9, 0.8]}}}, "in_rev-vdW-DF2": {"apart": {"CH3N(C)CH2C(CH)O*": "C to 3 Ni (×2); C to 1 Ni; O to 1 Ni", "CH*": "C to 3 Ni", "CH3N(C)CH2CO*": "C to 3 Ni; C to 2 Ni; O to 1 Ni"}, "along_the_path": {"before": {"eV_against_the_top_on_the_structures_mesh": -0.63, "parting_C10–C11_Å": 1.44, "bonded": "C to 3 Ni (×2); C to 1 Ni; O to 2 Ni"}, "top": {"eV_against_the_top_on_the_structures_mesh": 0.0, "parting_C10–C11_Å": 1.88, "bonded": "C to 3 Ni (×2); C to 1 Ni; O to 1 Ni"}, "after": {"eV_against_the_top_on_the_structures_mesh": -0.47, "parting_C10–C11_Å": 2.69, "bonded": "C to 3 Ni (×2); C to 2 Ni; O to 1 Ni"}}, "at_the_top": {"bonds_to_the_slab_Å": {"C1–Ni(s)": [1.83, 1.89, 1.9], "C10–Ni(s)": [1.87], "C11–Ni(s)": [1.88, 1.88, 1.91], "O13–Ni(s)": [2.1]}, "own_bonds_Å": {"C1–N2": 1.35, "N2–C3": 1.46, "N2–C7": 1.46, "C7–C10": 1.54, "C10–C11": 1.88, "C10–O13": 1.27}, "bader_charge_e": -0.92, "bader_charges_e": {"C1": 0.09, "N2": -1.09, "C3": 0.33, "C7": 0.33, "C10": 0.71, "C11": -0.48, "O13": -1.08}, "work_function_eV": {"clean": 5.33, "with_it": 4.04}, "d_band_centre_of_the_bonded_atoms_when_clean_eV": -1.46, "moment_of_the_cell_μB": {"clean": 41.45, "with_it": 38.42}, "largest_move_of_a_slab_atom_Å": 0.2, "wavenumbers_cm-1": "369i 61 108 148 157 184 257 272 299 363 392 415 442 466 539 564 577 647 804 883 925 959 1056 1086 1136 1223 1250 1349 1357 1389 1423 1429 1458 2913 2920 2956 2976 2987 3044", "structure_Å": "C1 0.00 0.00 1.24; N2 -0.50 0.12 2.48; C3 -0.56 -1.02 3.39; H4 -0.22 -0.73 4.39; H5 -1.59 -1.41 3.45; H6 0.09 -1.81 3.00; C7 -1.22 1.34 2.85; H8 -0.51 2.18 2.95; H9 -1.70 1.18 3.83; C10 -2.29 1.82 1.84; C11 -3.55 0.56 1.27; H12 -3.81 0.30 2.31; O13 -2.82 2.95 2.07; Ni(s) -1.09 -0.92 -0.01; Ni(s) 1.35 -0.84 0.20; Ni(s) 0.19 1.33 -0.01; Ni(s) -2.26 1.28 0.05; Ni(s) -3.56 -0.89 0.07; Ni(s) -4.82 1.25 0.06; Ni(s) -3.54 3.45 0.16"}}, "run_times": ["a search for a fragment's poses with the learned potential PET-MAD (77 atoms): 970 s on 16 vCPUs (AMD EPYC).", "a search for a step's saddles with the learned potential PET-MAD (77 atoms): 949 s on 16 vCPUs (Intel Xeon).", "rev-vdW-DF2 search for a saddle and its ends in our DFT code, with the learned potential PET-MAD choosing the steps, 2 runs (77 atoms): 907 to 1,378 s each on 16 vCPUs (AMD EPYC, Intel Xeon).", "rev-vdW-DF2 relaxation of a slab in our DFT code (64 atoms): 78 s on 16 vCPUs (AMD EPYC).", "rev-vdW-DF2 single point on a slab in our DFT code, with a search for lower electronic states, 3 runs (64 to 77 atoms): 145 to 484 s each on 16 vCPUs (AMD EPYC, Intel Xeon).", "r²SCAN+rVV10 single point on a slab in our DFT code, with a search for lower electronic states, 2 runs (64 to 77 atoms): 550 to 1,424 s each on 16 vCPUs (Intel Xeon).", "optB88-vdW single point on a slab in our DFT code, with a search for lower electronic states, 2 runs (64 to 77 atoms): 155 to 158 s each on 16 vCPUs (AMD EPYC).", "RPBE single point on a slab in our DFT code, with a search for lower electronic states, 2 runs (64 to 77 atoms): 141 to 316 s each on 16 vCPUs (AMD EPYC, Intel Xeon).", "searches for saddles and their ends with a learned potential, and not DFT (77 atoms): 15 s on one shared H100.", "rev-vdW-DF2 force constants of an adsorbate by finite differences in our DFT code, 3 runs (77 atoms): 701 to 1,102 s each on 16 vCPUs (Intel Xeon)."]}